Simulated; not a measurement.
{"formula": "KMgPO4·H2O", "space_group": "Pmn2_1", "property": "Seebeck coefficient against doping and temperature", "of": {"carriers": "holes"}, "method": {"name": "Boltzmann equation at a constant relaxation time, on r²SCAN's bands with spin–orbit coupling", "program": "The DFT code and BoltzTraP2 26.3.1", "known_error": "In our only tests with gaps over 1 eV in r²SCAN, on three oxides and TiCoSb, whose gaps reach 2.2 eV, it fell short of all 14 measured coefficients, typically by a third. Our checks add no k-points between the lines that a note describes, so a value can occasionally be off by several times what they show, above all where many bands cross near an edge, as in a supercell."}, "notes": ["Each mass is that of one parabolic band with as many holes and the same conductivity or Seebeck coefficient.", "The values without an axis are for grains of all orientations side by side.", "While one sign of carrier conducts, the coefficient depends on how the relaxation time changes with energy, and not on its length. The second set of values has scattering in proportion to the density of states, which in doped crystals missed measurements by more, nearly always falling short, and sometimes had the wrong sign.", "Doping only moves the Fermi level in the static crystal's bands, which is crude at 10²¹ per cm³. Phonon drag and polarons are left out, and whether the crystal can be so doped or so heated isn't calculated.", "The remaining notes are on the crystal's structure and ground state.", "The gap in r²SCAN is typically 20 to 30% too narrow, by our tests."], "caution": "Some of these results are doubtful; see the notes after them.", "structure": {"cell": {"a": 5.575, "b": 8.227, "c": 4.753}, "sites": [["K", "2a", 0, 0.0414, 0], ["Mg", "2a", 0, 0.4831, 0.1261], ["H", "4b", 0.1394, 0.3017, 0.5499], ["P", "2a", 0, 0.7105, 0.5575], ["O", "2a", 0, 0.2887, 0.4278], ["O", "2a", 0, 0.6798, 0.8748], ["O", "2a", 0, 0.8915, 0.4952], ["O", "4b", 0.2204, 0.6239, 0.4174]], "relaxed_in": "r²SCAN", "starting_structure": "a measured one from the Crystallography Open Database"}, "values": {"net_doping_per_cm3": [1e+18, 1e+19, 1e+20, 1e+21], "seebeck_coefficient_microvolt_per_K": {"300 K": [865, 666, 468, 270], "600 K": [917, 719, 520, 322], "900 K": [937, 739, 540, 342]}, "seebeck_coefficient_with_scattering_by_density_of_states_microvolt_per_K": {"300 K": [878, 679, 481, 288], "600 K": [965, 767, 568, 371], "900 K": [987, 788, 590, 391]}, "seebeck_coefficient_by_axis_microvolt_per_K": {"a": {"300 K": [886, 687, 489, 291], "600 K": [920, 721, 523, 323], "900 K": [936, 738, 539, 340]}, "b": {"300 K": [813, 615, 416, 213], "600 K": [837, 639, 440, 239], "900 K": [853, 654, 456, 254]}, "c": {"300 K": [880, 681, 483, 286], "600 K": [940, 742, 543, 345], "900 K": [954, 756, 558, 358]}}, "conductivity_over_relaxation_time_1e18_per_ohm_m_s": {"300 K": [0.0014, 0.014, 0.14, 1.4], "600 K": [0.0011, 0.011, 0.11, 1.1], "900 K": [0.001, 0.01, 0.1, 1.0]}, "conductivity_over_relaxation_time_by_axis_1e18_per_ohm_m_s": {"a": {"300 K": [0.0015, 0.015, 0.15, 1.4], "600 K": [0.0013, 0.013, 0.13, 1.3], "900 K": [0.0012, 0.012, 0.12, 1.2]}, "b": {"300 K": [0.0011, 0.011, 0.11, 1.0], "600 K": [0.00051, 0.0051, 0.051, 0.48], "900 K": [0.00032, 0.0032, 0.031, 0.3]}, "c": {"300 K": [0.0017, 0.017, 0.17, 1.7], "600 K": [0.0016, 0.016, 0.16, 1.6], "900 K": [0.0016, 0.016, 0.16, 1.6]}}, "fermi_level_below_the_valence_band_top_eV": {"300 K": [-0.21, -0.15, -0.09, -0.03], "600 K": [-0.46, -0.34, -0.22, -0.1], "900 K": [-0.72, -0.54, -0.36, -0.18]}, "conductivity_mass_in_electron_masses": {"300 K": [20, 20, 20, 20], "600 K": [25, 25, 25, 25], "900 K": [27, 27, 27, 27]}, "seebeck_mass_in_electron_masses": {"300 K": [18, 18, 18, 17], "600 K": [13, 13, 13, 13], "900 K": [10, 10, 10, 10]}, "highest_power_factor_over_relaxation_time_1e10_W_per_m_K2_s": {"300 K": 10, "600 K": 12, "900 K": 12}, "doping_at_that_power_factor_per_cm3": {"300 K": 1e+21, "600 K": 1e+21, "900 K": 1e+21}, "seebeck_coefficient_at_that_power_factor_microvolt_per_K": {"300 K": 270, "600 K": 322, "900 K": 342}, "gap_of_these_bands_eV": 5.84}, "ground_state": {"method": "r²SCAN", "program": "dft", "energy_above_hull_meV_per_atom": 0, "magnetic_order": "none"}, "notes_on_the_results": {"notes": ["The holes are so heavy that they may hop rather than move in bands, which the calculation assumes.", "The bands have a gap of 5.84 eV, against a gap of 5.85 eV without spin–orbit coupling.", "Within 0.3 eV of their top, the valence bands have maxima at the zone-boundary point k = (0.5, 0, 0.5) (one valley, shared by 2 bands), at a point near k = (0.03, 0.06, 0.44) (one valley, in one spin–orbit branch, 0.07 eV lower), at a point near k = (0.22, 0.5, 0.5) (one valley, in one spin–orbit branch, 0.08 eV lower) and at the zone-boundary point k = (0, 0.5, 0.5) (one valley, 0.08 eV lower). Here k is in the reciprocal axes of the conventional cell. Valleys with a barrier of under 15 meV between them count as one. Where the coupling parts the spins, a valley that is named for a point may lie beside it. Where two bands cross, the interpolation can make the crossing look like a valley.", "The sums count the calculated bands' states within 1.2 eV of the band edges, with BoltzTraP2's limit on the Fermi function's argument (fd._FD_XMAX) set to 60. For the second set, our script finds the mean squared velocity at each energy in bins of 0.005 meV, on up to eight randomly shifted k-meshes.", "BoltzTraP2 interpolated the bands from 386 k-points that symmetry leaves distinct, and misses further points near the edges by about 1 meV. The crystal's lattice planes lie up to 8.2 Å apart, so each k-point near a band edge was put on a line of 12 across the zone, at right angles to those planes. As a check, the sums were repeated with lines of half as many, and with a Fourier series that is smoother from one line to the next, each time with other random shifts. That changes the given tables of Seebeck coefficients and conductivities by 4% or less, with a coefficient's size taken as at least 86 μV/K and at most 500.", "The highest power factor is sought among the dopings of 10¹⁷ to 10²¹ per cm³ that give the coefficient the carriers' own sign, and leave the Fermi level within 0.5 eV of the gap. At 300, 600 and 900 K it is still rising at one of those limits."]}, "run_times": {"this_property": ["r²SCAN+SOC single point with band energies, 3 runs (20 atoms, 48 k-points): from 17 s (bands at 29 k-points) to 27 s (bands at 98 k-points) on 16 vCPUs (AMD EPYC), summing to 63 s.", "r²SCAN+SOC single point with band energies, 2 runs (20 atoms, 48 k-points): 37 s (bands at 130 k-points) and 97 s (bands at 129 k-points) on 16 vCPUs.", "BoltzTraP2, band interpolation and Boltzmann transport, 3 runs (20 atoms, 20 bands): from 27 s to 38 s (both of those: 386 irreducible k-points) on 4 vCPUs (AMD EPYC), summing to 96 s.", "BoltzTraP2, band interpolation and search for valleys (20 atoms, 20 bands, 133 irreducible k-points): 4 s on 4 vCPUs (AMD EPYC).", "Together these used 59 vCPU-minutes."]}}